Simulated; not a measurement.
{"formula": "LaMgGeSi", "space_group": "I4_1/amd", "property": "orbital make-up of the electronic states", "method": {"name": "r²SCAN, with Löwdin's projections of the states", "program": "our DFT code", "known_error": "In our tests on 61 crystals, our DFT code and VASP agreed within 0.05 eV on a centre and 1 point on a share nine times in ten, but another choice of orbitals often changes a share by 10 to 60% of itself, and typically moves a centre by 0.1 eV, or by 0.3 for an early metal's d and 0.7 for a metal's p."}, "notes": ["Our DFT code projects the states on free atoms' orbitals, made orthogonal by Löwdin's method, and our own script averages over energy, so counts and shares are approximate.", "A shell's centre is the mean energy of the middle 80% of its filled states, over all its element's atoms, and its marks are the means around their 10% and 90% points. Its count includes its share of the bonds, so a formally empty shell has one too.", "Energies are from the Fermi level, and states are counted down to −12 eV, or −17 for La 5d, Ge 4s, Ge 4p and Si 3p. A shell may have gaps between its marks, so its centre is a mean and needn't be a level. Weight in a distant band can pull a mark far out, and the centre too.", "Densities of states are of both spins, and are converged to about 5%, except beside narrow peaks and in dips. Those at the Fermi level are averaged over about 0.1 eV, so beside a steep edge they take in its tail.", "The rest of the states lies in shells that aren't named, such as most elements' outer s, or in no orbital, as between the atoms. Most metals' empty p shells aren't projected on, so their neighbours' counts and shares take in part of that weight.", "The d shell of La is wide enough to take in part of the neighbours' states, so its weight in the filled states and at the Fermi level can be too high.", "The f shell of La is empty in the free atom, so its count is mixed in from other states, and its weight in the filled states and at the Fermi level depends much on the projection."], "values": {"filled_shells": {"La 5d": {"electrons_per_atom": 2.4, "centre_eV": -2.39, "lower_mark_eV": -7.7, "upper_mark_eV": -0.6}, "La 4f": {"electrons_per_atom": 0.2, "centre_eV": -1.57, "lower_mark_eV": -5.3, "upper_mark_eV": -0.2}, "Ge 4s": {"electrons_per_atom": 1.5, "centre_eV": -8.72, "lower_mark_eV": -10.5, "upper_mark_eV": -4.0}, "Ge 4p": {"electrons_per_atom": 3.4, "centre_eV": -2.79, "lower_mark_eV": -5.6, "upper_mark_eV": -1.1}, "Si 3p": {"electrons_per_atom": 2.7, "centre_eV": -3.74, "lower_mark_eV": -8.4, "upper_mark_eV": -1.2}}, "states_at_the_fermi_level_per_eV_per_atom": 0.21, "mean_states_per_eV_per_atom_in_ranges_from_the_fermi_level": {"−1.5 to 0 eV": 0.37, "−0.3 to 0 eV": 0.23, "0 to 0.3 eV": 0.23, "0 to 1.5 eV": 0.42}, "shares_at_the_fermi_level_percent": {"La 5d": 36, "Si 3p": 19, "Ge 4p": 18, "La 4f": 10, "Ge 4s": 2, "the rest": 16}, "states_at_the_fermi_level_per_eV_per_atom_of_its_element": {"La 5d": 0.3, "La 4f": 0.08, "Ge 4s": 0.016, "Ge 4p": 0.15, "Si 3p": 0.16}}, "structure": {"origin_choice": 2, "cell": {"a": 4.351, "c": 37.304}, "sites": [["La", "8e", 0, 0.25, 0.2978], ["Mg", "8e", 0, 0.25, 0.125], ["Ge", "8e", 0, 0.25, 0.8274], ["Si", "8e", 0, 0.25, 0.7635]], "relaxed_in": "r²SCAN", "starting_structure": "a calculated one, made by putting other elements into a structure from the Materials Project or the Crystallography Open Database and relaxing it with the learned potential PET-OMat"}, "ground_state": {"method": "r²SCAN", "program": "our DFT code", "energy_above_hull_meV_per_atom": 0, "magnetic_order": "none"}, "notes_on_the_results": {"notes": ["Within 1.5 eV of the Fermi level the density of states, per eV and atom and averaged over about 0.1 eV, is highest (0.83) at the upper end of that range. Within 1.5 eV of the Fermi level it is lowest (0.20) at +0.10 eV."]}, "run_times": {"this_property": ["Our DFT code, r²SCAN single point with density of states (16 atoms, 8×8×8 k-mesh, 15×15×15 k-mesh for the density of states): 70 s on 16 vCPUs (AMD EPYC)."]}}